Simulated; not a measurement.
{"formula": "SnCl2", "space_group": "Pnma", "property": "the gap, split-off energies, and Rashba and valley splittings of an insulator", "method": {"name": "a study of the band edges with spin–orbit coupling, starting from the crystal as relaxed in r²SCAN+rVV10", "program": "dft", "settings": {"functional": "r2SCAN"}, "run_in": "r²SCAN with spin–orbit coupling", "as_run": ["The DFT code calculated the crystal again in r²SCAN with spin–orbit coupling, self-consistently and with no atom moved."], "in_general": "The DFT code finds the band edges self-consistently with spin–orbit coupling, on the ground state's structure. A Rashba or other linear coefficient is half the slope at which the spins' branches part, from where time reversal joins them. In r²SCAN, split-off energies lie typically 5% under the measurements in Carrier and Wei (arXiv:cond-mat/0403409). One giant Rashba splitting matches Sakano's photoemission (arXiv:1205.3005). The gaps are too narrow. The DFT code gives the levels and spins. Our own scripts take their differences and slopes, and take the crystal field out of a split-off energy by Hopfield's model."}, "notes": ["The DFT code calculated the crystal again in r²SCAN with spin–orbit coupling, self-consistently and with no atom moved.", "The crystal has an inversion, which with time reversal keeps every level twofold, so no band's spins are split."], "structure": {"cell": {"a": 7.828, "b": 4.315, "c": 9.305}, "sites": [["Sn", "4c", 0.2306, 0.25, 0.0708], ["Cl", "4c", 0.0226, 0.25, 0.848], ["Cl", "4c", 0.143, 0.25, 0.4222]], "relaxed_in": "r²SCAN+rVV10", "starting_structure": "a measured one from the Crystallography Open Database"}, "values": {"band_gap_with_spin–orbit_coupling_in_r²SCAN_in_eV": 3.35, "split-off_energy_of_the_valence_edge_in_r²SCAN_in_eV": null, "spin_splitting_at_the_valence_edge_in_r²SCAN_in_meV": 0, "linear_coefficient_of_the_valence_edge's_spin_splitting_in_r²SCAN_in_eV_Å": 0, "share_of_Rashba's_pattern_in_the_valence_edge's_spins_in_r²SCAN_in_%": 0, "share_of_the_valence_edge's_spins_on_one_axis_in_r²SCAN_in_%": null, "overall_share_of_the_valence_edge's_spins_on_one_axis_in_r²SCAN_in_%": null, "split-off_energy_of_the_conduction_edge_in_r²SCAN_in_eV": null, "spin_splitting_at_the_conduction_edge_in_r²SCAN_in_meV": 0, "linear_coefficient_of_the_conduction_edge's_spin_splitting_in_r²SCAN_in_eV_Å": 0, "share_of_Rashba's_pattern_in_the_conduction_edge's_spins_in_r²SCAN_in_%": 0, "share_of_the_conduction_edge's_spins_on_one_axis_in_r²SCAN_in_%": null, "overall_share_of_the_conduction_edge's_spins_on_one_axis_in_r²SCAN_in_%": null, "valley_splitting_of_the_valence_edge_in_r²SCAN_in_meV": 0}, "notes_on_the_results": {"notes": ["Band gap with the coupling: 3.35 eV, indirect, from a point near k = (0, 0.33, 0) to a point near k = (0.41, 0, 0.43), against 3.41 eV without it. Here k is in the reciprocal axes of the conventional cell.", "Without the coupling, neither edge is a threefold level that lies clear of the other bands, so no split-off energy is given."]}, "run_times": {"this_calculation": ["r²SCAN single point, 2 runs (12 atoms): 7 s (36 k-points) and 16 s (126 k-points) on 4 vCPUs.", "r²SCAN single point with band energies (12 atoms, 36 k-points, bands at 69 k-points): 5 s on 16 vCPUs (AMD EPYC).", "r²SCAN single point with band energies, 4 runs (12 atoms, 36 k-points): from 7 s (bands at 10 k-points) to 13 s (bands at 32 k-points) on 4 vCPUs (AMD EPYC), summing to 40 s.", "r²SCAN+SOC single point with band energies (12 atoms, 36 k-points, with a search for the band edges over many further k-points): 4.7 min on 16 vCPUs (Intel Xeon).", "Together these used 80 vCPU-minutes."]}}